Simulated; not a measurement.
{"formula": "C6H6Cl3N3O2", "space_group": "P2_1/c", "property": "Bader charges", "method": {"name": "r²SCAN+rVV10, with Bader's analysis of the density", "program": "our DFT code", "known_error": "In our tests on over 100 crystals, our DFT code's and VASP's mean charges of an element differed by 0.01 e in the median, and by about 0.3 e at most, in perchlorates, where our DFT code's match a calculation with all the electrons."}, "notes": ["Sites are numbered by element in the order of the structure's list, and are given only where an element's atoms differ by 0.05 e or more.", "A Bader charge is not an oxidation state: in a salt it's usually smaller, and in an alloy it also counts how the atoms share the space.", "Our own script averages the atoms' charges, and gives any maximum of the density on a bond between two like atoms of a non-metal or metalloid to those atoms.", "The remaining notes are on the crystal's structure and ground state.", "In a crystal of molecules, the gap in r²SCAN+rVV10 was typically 35 to 45% narrower than by G₀W₀ in our tests."], "values": {"mean_charges_e": {"C": 0.84, "H": 0.33, "O": -1.26, "N": -1.32, "Cl": -0.18}, "charges_of_unlike_sites_e": {"C1": 1.88, "C2": 0.46, "C3": 1.7, "C4": 0.04, "C5": 0.62, "C6": 0.35, "H1": 0.55, "H2": 0.53, "H3": 0.18, "H4": 0.49, "H5": 0.1, "H6": 0.11, "N1": -1.34, "N2": -1.36, "N3": -1.25}, "mean_basin_volumes_Å3": {"C": 7.7, "H": 4.2, "O": 17.2, "N": 15.7, "Cl": 27.2}}, "structure": {"cell": {"a": 8.243, "b": 11.164, "c": 10.635, "beta": 104.19}, "sites": [["C", "4e", 0.1585, 0.0989, 0.1918], ["C", "4e", 0.1625, 0.7434, 0.051], ["C", "4e", 0.1746, 0.5377, 0.1042], ["C", "4e", 0.264, 0.723, 0.9689], ["C", "4e", 0.3206, 0.6055, 0.9622], ["C", "4e", 0.3211, 0.1208, 0.1421], ["H", "4e", 0.0401, 0.6663, 0.1799], ["H", "4e", 0.0426, 0.0335, 0.7275], ["H", "4e", 0.116, 0.6692, 0.5697], ["H", "4e", 0.1641, 0.1342, 0.6629], ["H", "4e", 0.3019, 0.7047, 0.4149], ["H", "4e", 0.4062, 0.5848, 0.9022], ["O", "4e", 0.0976, 0.1915, 0.2282], ["O", "4e", 0.1066, 0.5055, 0.6856], ["N", "4e", 0.1217, 0.0497, 0.6679], ["N", "4e", 0.1196, 0.6513, 0.1179], ["N", "4e", 0.2784, 0.5147, 0.0275], ["Cl", "4e", 0.2559, 0.1769, 0.9804], ["Cl", "4e", 0.4518, 0.2295, 0.2405], ["Cl", "4e", 0.4404, 0.5112, 0.6446]], "relaxed_in": "r²SCAN+rVV10", "starting_structure": "a measured one from the Crystallography Open Database"}, "ground_state": {"method": "r²SCAN+rVV10", "program": "our DFT code", "energy_above_hull_meV_per_atom": 223, "magnetic_order": "none"}, "notes_on_the_results": {"notes": ["The remaining notes are on the crystal's structure and ground state.", "Its volume ends 7% smaller than in the measured structure from which it began. The calculation leaves out thermal and zero-point expansion."]}, "run_times": {"this_property": ["Our DFT code, r²SCAN+rVV10 single point with Bader charges (80 atoms, 40 k-points): 54 s on 16 vCPUs (Intel Xeon)."]}}